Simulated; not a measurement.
{"formula": "RbKNbBr6", "space_group": "P-31c", "property": "Bader charges", "method": {"name": "r²SCAN+rVV10, with Bader's analysis of the density", "program": "our DFT code", "known_error": "In our tests on over 100 crystals, our DFT code's and VASP's mean charges of an element differed by 0.01 e in the median, and by about 0.3 e at most, in perchlorates, where our DFT code's match a calculation with all the electrons."}, "notes": ["A Bader charge is not an oxidation state: in a salt it's usually smaller, and in an alloy it also counts how the atoms share the space.", "Our own script averages the atoms' charges, and gives any maximum of the density on a bond between two like atoms of a non-metal or metalloid to those atoms.", "The remaining notes are on the crystal's structure and ground state.", "Without a U, the gap in r²SCAN+rVV10 of a compound with moments on an open d shell can be several times too narrow.", "r²SCAN+rVV10 can choose the wrong magnetic order, or give one to a crystal that really has none."], "caution": "The crystal's structure or ground state is in some doubt; see the notes after the results.", "structure": {"cell": {"a": 7.875, "c": 12.477}, "sites": [["Rb", "2b", 0, 0, 0], ["K", "2c", "1/3", "2/3", 0.25], ["Nb", "2d", "2/3", "1/3", 0.25], ["Br", "12i", 0.0637, 0.4033, 0.6293]], "relaxed_in": "r²SCAN+rVV10", "starting_structure": "a calculated one from the Alexandria database"}, "values": {"mean_charges_e": {"Rb": 0.86, "K": 0.86, "Nb": 2.0, "Br": -0.62}, "mean_basin_volumes_Å3": {"Rb": 29.4, "K": 22.6, "Nb": 13.4, "Br": 41.7}}, "ground_state": {"method": "r²SCAN+rVV10", "program": "our DFT code", "energy_above_hull_meV_per_atom": 79, "magnetic_order": "ferromagnetic", "kind_of_order_is_decided_in_this_method": false}, "notes_on_the_results": {"notes": ["The basins leave out 6% of the cell, where the density is under 0.001 electrons per bohr³.", "The remaining notes are on the crystal's structure and ground state.", "The magnetic order is undecided, since the lowest states are too close to rank with confidence. The spins lie 7.7 Å or more apart and hardly couple, so they would be paramagnetic at all but the lowest temperatures.", "A distortion to a lower symmetry strains the crystal by up to 0.2% and shifts atoms by up to 0.04 Å, which is averaged out in the structure that is given."]}, "run_times": {"this_property": ["Our DFT code, r²SCAN+rVV10 single point with Bader charges (18 atoms, 60 k-points, spin-polarised): 57 s on 16 vCPUs (Intel Xeon)."]}}